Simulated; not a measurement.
{"formula": "GdCrB4", "space_group": "Pbam", "property": "plasma frequency and Fermi velocity", "method": {"name": "r²SCAN", "program": "The DFT code and BoltzTraP2 26.3.1", "known_error": "In our tests on 28 metals, its plasma frequencies missed the measured ones by 13% in the median and were mostly too high, most of all in the magnets Fe and FeSn, at 1.7 and 2.6 times the measured."}, "notes": ["BoltzTraP2 interpolated the bands from 1008 irreducible k-points. The sums over the Fermi surface are at 300 K, without spin–orbit coupling. The plasma frequency is Drude's, unscreened. All electrons are taken to have one mean free path λ, which isn't calculated. Correlations that make electrons heavier are left out.", "These are the figures of the magnetic order that is given, and can change much with that order.", "The remaining notes are on the crystal's structure and ground state.", "r²SCAN can give a metal moments that are too large, or that the real one lacks, and can choose the wrong order."], "caution": "Some of these results are doubtful; see the notes after them.", "values": {"plasma_frequency_eV": 0.88, "rms_fermi_velocity_1e5_m_per_s": 2.4, "resistivity_times_mean_free_path_1e-16_ohm_m2": 161, "lowest_plasma_frequency_eV": 0.77, "highest_plasma_frequency_eV": 0.98, "resistivity_times_mean_free_path_along_best_axis_1e-16_ohm_m2": 132, "resistivity_times_mean_free_path_along_worst_axis_1e-16_ohm_m2": 209}, "structure": {"cell": {"a": 5.974, "b": 11.537, "c": 3.484}, "sites": [["Gd", "4g", 0.1237, 0.1514, 0], ["Cr", "4g", 0.126, 0.4174, 0], ["B", "4h", 0.025, 0.6905, 0.5], ["B", "4h", 0.1125, 0.5463, 0.5], ["B", "4h", 0.1388, 0.9677, 0.5], ["B", "4h", 0.219, 0.8158, 0.5]], "relaxed_in": "r²SCAN", "starting_structure": "a calculated one from the Materials Project"}, "ground_state": {"method": "r²SCAN", "program": "dft", "energy_above_hull_meV_per_atom": 0, "magnetic_order": "antiferromagnetic", "kind_of_order_is_decided_in_this_method": false}, "notes_on_the_results": {"notes": ["The plasma frequency is 0.98 eV along c, 0.86 along b and 0.77 along a, with a root mean square of 0.88. On their own k-mesh, these sums have 0.051 states per eV and atom at the Fermi level.", "The resistivity times λ is 132 × 10⁻¹⁶ Ω m² along c, 161 along b and 209 along a, with a harmonic mean of 161.", "In this method it has few carriers, whose number rests on a slight overlap of the bands, so these figures are only rough.", "The remaining notes are on the crystal's structure and ground state.", "The magnetic order is undecided, since the lowest states are too close to rank with confidence."]}, "run_times": {"this_property": ["r²SCAN single point with band energies, 9 runs (24 atoms, 360 k-points, spin-polarised): from 62 s (bands at 66 k-points) to 2.1 min (bands at 320 k-points) on 16 vCPUs (AMD EPYC), summing to 16 min.", "BoltzTraP2, band interpolation and Boltzmann transport, 4 runs (24 atoms, 8 bands): from 3 s (66 irreducible k-points) to 7 s (1,008 irreducible k-points) on 4 vCPUs (Intel Xeon), summing to 16 s.", "Together these used 4.4 vCPU-hours."]}}